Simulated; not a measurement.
{"series": "Fe through openings in monolayer 1H-MoS₂", "what_changes": "the opening", "about": "These values are gathered from the members' own records, and the series may have further members that aren't given here. A pair of members is compared in the methods that have both. The methods disagree on it if two put it in opposite orders, each by more than any stated margin, and it's otherwise too close to tell if one is within that margin. Signs are counted likewise. A percentage is null where the mean size is within the margin. Agreement between methods doesn't show that they're right.", "quantities": [{"quantity": "the barrier for one neutral atom to pass through, from where it lands on the upper face (0 where it falls into the opening; a low one can hide a deep trap, as it leaves out the energy to get away), in eV", "methods_and_checks": ["Plane-wave PAW DFT in our DFT code, on a neutral, free-standing sheet. r²SCAN+rVV10 (in TaS₂ and NbS₂, rev-vdW-DF2) relaxed the minima and paths, which the learned potential PET-MAD-S 1.6 proposed, and the other functionals are single points at its structures. The barriers are unchecked, as we found no measured one for a metal's passage through a known opening. Against related measurements, mostly on supported sheets or bulk crystals, r²SCAN+rVV10 missed two of our marks. Taking a top under the free atom's energy plus 0.3 eV as passable, it gave 4 of 5 reported outcomes (3 of them inferred with DFT's help), but not the only one that was blocked, Au at bilayer silica. For K on graphene it gave a binding 46% (0.46 eV) stronger, and a height just over 7% lower, than those on graphite, against marks of 25% and 7%. It met our marks on 6 bond lengths in graphene's holes (1.2% off on average; 4 are EXAFS fits of N-doped carbon powders) and on adatoms' sites and magnetism (5 of 6 right, but not Co's site). The search can miss a lower path or minimum. A second one, with other random starts and twice the effort, moved 5 of 58 random cases' barriers by over 0.1 eV: one down by 0.4 eV (53%), and four up by 8 to 14%. Another learned potential led DFT to a barrier over 0.1 eV lower in 2 of 27 (by 4 to 5%), and to such a deeper minimum in 1 of 28 (by 7% of its binding). Cells about twice as large moved 10 barriers by 0.05 eV on average (1.5% of their mean, but 45% of the smallest), and their binding energies by up to 7%, though the cases that depend most on the k-mesh weren't among them. In 4 cases VASP, on the same structures, differed by up to 0.02 eV in the barrier (at most 8%) and up to 0.13 eV in the binding energy (29% of that one)."], "members": [{"member": "Nb in place of one Mo", "note": "The path crosses the sheet about 3.7 Å from the defect's middle, and so beside the opening.", "r²SCAN+rVV10": 2.69, "HSE06+rVV10": 3.08, "rev-vdW-DF2": 2.36, "RPBE": 2.73}, {"member": "O in place of both S atoms of one column", "r²SCAN+rVV10": 3.21, "HSE06+rVV10": 3.03, "rev-vdW-DF2": 2.95, "RPBE": 3.16}, {"member": "O in place of one S of the upper face", "r²SCAN+rVV10": 2.79, "HSE06+rVV10": 3.0, "rev-vdW-DF2": 2.54, "RPBE": 2.87}, {"member": "Re in place of one Mo", "r²SCAN+rVV10": 1.9, "HSE06+rVV10": 1.82, "rev-vdW-DF2": 1.85, "RPBE": 2.19}, {"member": "a 21.8° tilt boundary of pentagons and heptagons, with Mo–Mo bonds", "note": "In r²SCAN+rVV10 the opening holds the atom 2.4 eV more tightly than the perfect sheet does, so getting away costs more than passing.", "r²SCAN+rVV10": 0.84, "HSE06+rVV10": 0.91, "rev-vdW-DF2": 0.78, "RPBE": 0.91}, {"member": "a 21.8° tilt boundary of pentagons and heptagons, with S–S bonds", "note": "A trap lies on the path, out of which the atom has to climb about 1.0 eV in r²SCAN+rVV10, more than the barrier from above. A negative barrier means that those single points put the top's structure under the landing's, so that they show no barrier at that structure. In r²SCAN+rVV10 the opening holds the atom 3.5 eV more tightly than the perfect sheet does, so getting away costs more than passing.", "r²SCAN+rVV10": 0.0, "HSE06+rVV10": -0.04, "rev-vdW-DF2": -0.01, "RPBE": 0.01}, {"member": "no defect", "r²SCAN+rVV10": 2.29, "HSE06+rVV10": 2.17, "rev-vdW-DF2": 2.13, "RPBE": 2.48}, {"member": "one Mo vacancy", "note": "From above the atom relaxes as far as it does from below, so no barrier was found on the way in. What holds it back is the depth of its minimum. In r²SCAN+rVV10 the opening holds the atom 6.8 eV more tightly than the perfect sheet does, so getting away costs more than passing.", "r²SCAN+rVV10": 0.0}, {"member": "one S vacancy in the upper face", "note": "In r²SCAN+rVV10 the cell's moment is 4 μB at the upper landing and 2 at the top, so the barrier assumes that the spin changes freely on the way.", "r²SCAN+rVV10": 3.48, "HSE06+rVV10": 4.14, "rev-vdW-DF2": 2.94, "RPBE": 3.31}, {"member": "two S vacancies, one in each face and as close as they can be", "r²SCAN+rVV10": 2.67, "HSE06+rVV10": 3.34, "rev-vdW-DF2": 2.11, "RPBE": 2.55}, {"member": "two neighbouring S vacancies in the upper face", "note": "In r²SCAN+rVV10 the cell's moment is 2 μB at the upper landing and 0 at the top, so the barrier assumes that the spin changes freely on the way.", "r²SCAN+rVV10": 3.13, "HSE06+rVV10": 3.67, "rev-vdW-DF2": 2.44, "RPBE": 2.88}, {"member": "a vacancy of one Mo and three of its S neighbours (cut from the upper face)", "note": "From above the atom relaxes as far as it does from below, so no barrier was found on the way in. What holds it back is the depth of its minimum. From below, another drop stopped further out, at a height of -2.6 Å and 2.7 eV higher in r²SCAN+rVV10, and the hop in from there wasn't climbed. In r²SCAN+rVV10 the opening holds the atom 3.4 eV more tightly than the perfect sheet does, so getting away costs more than passing.", "r²SCAN+rVV10": 0.0}, {"member": "two neighbouring empty S columns", "note": "In r²SCAN+rVV10 the cell's moment is 4 μB at the upper landing and 2 at the top, so the barrier assumes that the spin changes freely on the way. In r²SCAN+rVV10 the opening holds the atom 2.2 eV more tightly than the perfect sheet does, so getting away costs more than passing.", "r²SCAN+rVV10": 1.82, "HSE06+rVV10": 2.07, "rev-vdW-DF2": 1.5, "RPBE": 1.79}, {"member": "three empty S columns about one ring", "note": "In r²SCAN+rVV10 the cell's moment is 4 μB at the upper landing and 2 at the top, so the barrier assumes that the spin changes freely on the way. In r²SCAN+rVV10 the opening holds the atom 2.6 eV more tightly than the perfect sheet does, so getting away costs more than passing.", "r²SCAN+rVV10": 1.48, "HSE06+rVV10": 1.9, "rev-vdW-DF2": 0.9, "RPBE": 1.36}, {"member": "a vacancy of one Mo and all its six S neighbours", "note": "From above the atom relaxes as far as it does from below, so no barrier was found on the way in. What holds it back is the depth of its minimum. In r²SCAN+rVV10 the opening holds the atom 3.7 eV more tightly than the perfect sheet does, so getting away costs more than passing. ", "r²SCAN+rVV10": 0.0}], "agreement": {"margin": 0.1, "all methods": {"on_each_member's_sign": {"agree": 11, "disagree": 0, "too_close_to_tell": 1}, "on_each_pair's_order": {"agree": 52, "disagree": 5, "too_close_to_tell": 9}}, "HSE06+rVV10 against r²SCAN+rVV10": {"on_each_member's_sign": {"agree": 11, "disagree": 0, "too_close_to_tell": 1}, "on_each_pair's_order": {"agree": 56, "disagree": 2, "too_close_to_tell": 8}, "mean_difference": 0.232, "mean_absolute_difference_as_percent_of_the_mean_size": 13.8, "mean_absolute_difference_in_changes_between_members_as_percent_of_their_mean_size": 30.5}, "rev-vdW-DF2 against r²SCAN+rVV10": {"on_each_member's_sign": {"agree": 11, "disagree": 0, "too_close_to_tell": 1}, "on_each_pair's_order": {"agree": 58, "disagree": 0, "too_close_to_tell": 8}, "mean_difference": -0.317, "mean_absolute_difference_as_percent_of_the_mean_size": 14.5, "mean_absolute_difference_in_changes_between_members_as_percent_of_their_mean_size": 22.8}, "RPBE against r²SCAN+rVV10": {"on_each_member's_sign": {"agree": 11, "disagree": 0, "too_close_to_tell": 1}, "on_each_pair's_order": {"agree": 60, "disagree": 0, "too_close_to_tell": 6}, "mean_difference": -0.005, "mean_absolute_difference_as_percent_of_the_mean_size": 5.4, "mean_absolute_difference_in_changes_between_members_as_percent_of_their_mean_size": 15.0}}}, {"quantity": "the atom's binding energy in the deepest minimum that was found at the opening with the sheet's atoms in their places, from the free atom (positive where it binds), in eV", "methods_and_checks": ["Plane-wave PAW DFT in our DFT code, on a neutral, free-standing sheet. r²SCAN+rVV10 (in TaS₂ and NbS₂, rev-vdW-DF2) relaxed the minima and paths, which the learned potential PET-MAD-S 1.6 proposed, and the other functionals are single points at its structures. The barriers are unchecked, as we found no measured one for a metal's passage through a known opening. Against related measurements, mostly on supported sheets or bulk crystals, r²SCAN+rVV10 missed two of our marks. Taking a top under the free atom's energy plus 0.3 eV as passable, it gave 4 of 5 reported outcomes (3 of them inferred with DFT's help), but not the only one that was blocked, Au at bilayer silica. For K on graphene it gave a binding 46% (0.46 eV) stronger, and a height just over 7% lower, than those on graphite, against marks of 25% and 7%. It met our marks on 6 bond lengths in graphene's holes (1.2% off on average; 4 are EXAFS fits of N-doped carbon powders) and on adatoms' sites and magnetism (5 of 6 right, but not Co's site). The search can miss a lower path or minimum. A second one, with other random starts and twice the effort, moved 5 of 58 random cases' barriers by over 0.1 eV: one down by 0.4 eV (53%), and four up by 8 to 14%. Another learned potential led DFT to a barrier over 0.1 eV lower in 2 of 27 (by 4 to 5%), and to such a deeper minimum in 1 of 28 (by 7% of its binding). Cells about twice as large moved 10 barriers by 0.05 eV on average (1.5% of their mean, but 45% of the smallest), and their binding energies by up to 7%, though the cases that depend most on the k-mesh weren't among them. In 4 cases VASP, on the same structures, differed by up to 0.02 eV in the barrier (at most 8%) and up to 0.13 eV in the binding energy (29% of that one)."], "members": [{"member": "Nb in place of one Mo", "note": "The path crosses the sheet about 3.7 Å from the defect's middle, and so beside the opening.", "r²SCAN+rVV10": 3.47, "HSE06+rVV10": 3.06, "rev-vdW-DF2": 3.37, "RPBE": 2.77}, {"member": "O in place of both S atoms of one column", "note": "In r²SCAN+rVV10 a minimum away from the opening lies 0.14 eV deeper.", "r²SCAN+rVV10": 1.97, "HSE06+rVV10": 1.21, "rev-vdW-DF2": 2.11, "RPBE": 1.37}, {"member": "O in place of one S of the upper face", "r²SCAN+rVV10": 2.1, "HSE06+rVV10": 1.06, "rev-vdW-DF2": 2.32, "RPBE": 1.61}, {"member": "Re in place of one Mo", "r²SCAN+rVV10": 2.35, "HSE06+rVV10": 1.19, "rev-vdW-DF2": 2.9, "RPBE": 2.14}, {"member": "a 21.8° tilt boundary of pentagons and heptagons, with Mo–Mo bonds", "r²SCAN+rVV10": 4.51, "HSE06+rVV10": 4.05, "rev-vdW-DF2": 4.52, "RPBE": 3.71}, {"member": "a 21.8° tilt boundary of pentagons and heptagons, with S–S bonds", "r²SCAN+rVV10": 5.56, "HSE06+rVV10": 4.8, "rev-vdW-DF2": 5.8, "RPBE": 4.73}, {"member": "no defect", "r²SCAN+rVV10": 2.08, "HSE06+rVV10": 1.04, "rev-vdW-DF2": 2.29, "RPBE": 1.57}, {"member": "one Mo vacancy", "r²SCAN+rVV10": 8.89, "HSE06+rVV10": 7.97, "rev-vdW-DF2": 9.19, "RPBE": 8.2}, {"member": "one S vacancy in the upper face", "r²SCAN+rVV10": 3.76, "HSE06+rVV10": 3.41, "rev-vdW-DF2": 3.67, "RPBE": 2.96}, {"member": "two S vacancies, one in each face and as close as they can be", "r²SCAN+rVV10": 3.63, "HSE06+rVV10": 3.22, "rev-vdW-DF2": 3.6, "RPBE": 2.89}, {"member": "two neighbouring S vacancies in the upper face", "r²SCAN+rVV10": 3.98, "HSE06+rVV10": 3.36, "rev-vdW-DF2": 4.02, "RPBE": 3.34}, {"member": "a vacancy of one Mo and three of its S neighbours (cut from the upper face)", "r²SCAN+rVV10": 5.45, "HSE06+rVV10": 4.55, "rev-vdW-DF2": 5.57, "RPBE": 4.93}, {"member": "two neighbouring empty S columns", "r²SCAN+rVV10": 4.25, "HSE06+rVV10": 3.84, "rev-vdW-DF2": 4.14, "RPBE": 3.43}, {"member": "three empty S columns about one ring", "r²SCAN+rVV10": 4.73, "HSE06+rVV10": 3.98, "rev-vdW-DF2": 4.93, "RPBE": 4.17}, {"member": "a vacancy of one Mo and all its six S neighbours", "r²SCAN+rVV10": 5.79, "HSE06+rVV10": 5.26, "rev-vdW-DF2": 5.88, "RPBE": 5.24}], "agreement": {"margin": 0.1, "all methods": {"on_each_member's_sign": {"agree": 15, "disagree": 0}, "on_each_pair's_order": {"agree": 95, "disagree": 3, "too_close_to_tell": 7}}, "HSE06+rVV10 against r²SCAN+rVV10": {"on_each_member's_sign": {"agree": 15, "disagree": 0}, "on_each_pair's_order": {"agree": 99, "disagree": 2, "too_close_to_tell": 4}, "mean_difference": -0.701, "mean_absolute_difference_as_percent_of_the_mean_size": 16.8, "mean_absolute_difference_in_changes_between_members_as_percent_of_their_mean_size": 15.6}, "rev-vdW-DF2 against r²SCAN+rVV10": {"on_each_member's_sign": {"agree": 15, "disagree": 0}, "on_each_pair's_order": {"agree": 102, "disagree": 0, "too_close_to_tell": 3}, "mean_difference": 0.119, "mean_absolute_difference_as_percent_of_the_mean_size": 3.9, "mean_absolute_difference_in_changes_between_members_as_percent_of_their_mean_size": 10.0}, "RPBE against r²SCAN+rVV10": {"on_each_member's_sign": {"agree": 15, "disagree": 0}, "on_each_pair's_order": {"agree": 101, "disagree": 1, "too_close_to_tell": 3}, "mean_difference": -0.631, "mean_absolute_difference_as_percent_of_the_mean_size": 15.1, "mean_absolute_difference_in_changes_between_members_as_percent_of_their_mean_size": 9.2}}}]}